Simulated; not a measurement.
{"formula": "ScAuSn", "space_group": "F-43m", "property": "point defect", "of": {"defect": "interstitial H"}, "method": {"name": "r²SCAN supercell at one k-point, searched from several starting structures in PBEsol, corrected for its size, and set against HSE06's band edges", "program": "VASP 6.6.1, with our DFT code for the band edges and the permittivity, and pydefect 0.10.1 for the correction", "known_error": "Hydrogen's levels were 0.07 eV from measured ones on average in eight semiconductors; formation energies were 0.5 eV off for Schottky and Frenkel pairs, nearly all in halides, and a like calculation of neutral oxygen vacancies was 0.8 eV off."}, "notes": ["Charges from +1 to −1 were calculated, in a supercell of 48 atoms whose images lie 11.2 Å apart. There, at one mean-value k-point, away from Γ, VASP relaxed ten defect structures with PBEsol, and then, with r²SCAN, the best at each charge that the defect held. A relaxation stops, often at its first step in the second functional, once it is predicted to gain under 4 meV more in the first or 8 meV in the second, and that gain is counted. One that runs out of steps may have up to 50 meV left. The size correction (after Kumagai and Oba) uses a static permittivity of 19.9.", "H₂ is taken as no richer than at 1000 K and 1 bar, and all else is at 0 K.", "The remaining notes are on the crystal's structure and ground state.", "In an intermetallic compound, boride, carbide or silicide of a transition metal, the gap in r²SCAN can be too wide as well as too narrow.", "With spin–orbit coupling a gap in r²SCAN is usually too narrow, so it needn't be nearer the real one than the gap without."], "caution": "Some of these results are doubtful; see the notes after them.", "values": {"host_band_gap_eV": 0.31, "stable_charges": [1, 0, -1], "transition_levels": [{"charges": "+1/0", "above_valence_band_eV": 0.02, "below_conduction_band_eV": 0.29}, {"charges": "0/-1", "above_valence_band_eV": 0.03, "below_conduction_band_eV": 0.28, "kind": "shallow acceptor"}], "formation_energy_with_fermi_level_at_valence_band_top_eV": {"+1": 1.82, "0": 1.84, "-1": 1.87}, "formation_energy_with_fermi_level_in_mid_gap_eV": 1.72, "growth_for_these_energies": {"favours_the_defect": "most", "chemical_potentials_from_elements_at_0_K_eV": {"H": -0.71}, "in_equilibrium_with": ["H₂ gas at 1000 K and 1 bar"]}}, "structure": {"cell": {"a": 6.464}, "sites": [["Sc", "4a", 0, 0, 0], ["Au", "4c", 0.25, 0.25, 0.25], ["Sn", "4b", 0.5, 0.5, 0.5]], "relaxed_in": "r²SCAN", "starting_structure": "a measured one from the Crystallography Open Database"}, "ground_state": {"method": "r²SCAN", "program": "our DFT code", "energy_above_hull_meV_per_atom": 0, "magnetic_order": "none"}, "notes_on_the_results": {"notes": ["Aligned by the mean electrostatic potential, HSE06's valence-band top lies 0.01 eV below r²SCAN's, and its conduction-band bottom 0.07 eV above r²SCAN's, whose gap is 0.23 eV with the supercell's settings. These values leave out spin–orbit coupling, which narrows the ground state's gap by 0.14 eV. Unless it is said below, a deep level stays put while those edges move, so its depth changes by that edge's shift.", "The level (0/−1) is shallow: no deeper state of its hole was found by a search that began in PBEsol, and a hydrogen-like model with a calculated band mass of 0.82 free-electron masses binds it by roughly 0.028 eV.", "At a charge of +1, it has 1 Au at 1.77 Å and 2 Sc at 2.28 to 2.33 Å. At a charge of −1, it has 4 Sc at 2.55 to 2.72 Å and 4 Sn at 2.78 to 2.91 Å.", "The level (+1/0) lies so near the valence-band top that the charge +1 may not be stable. Only its likeliest places were calculated, so a lower one may have been missed. Only the nearest neighbours are listed, so longer bonds may be left out."]}, "run_times": {"this_property": ["Our DFT code, r²SCAN single point (3 atoms, 5×5×5 k-mesh): 7 s on 4 vCPUs (AMD EPYC).", "Our DFT code, HSE06 single point with band energies (3 atoms, 6×6×6 k-mesh, bands at 1 k-point): 11 s on 16 vCPUs (AMD EPYC).", "Our DFT code, r²SCAN single point with band energies (3 atoms, 7×7×7 k-mesh, bands at 4 k-points): 8 s on 4 vCPUs (AMD EPYC).", "Our DFT code, r²SCAN DFPT Γ-point phonons, permittivity and Born charges with their ground state (3 atoms, 7×7×7 k-mesh, further k-points of its own for the field's response): 19 s on 4 vCPUs (AMD EPYC).", "pydefect, finite-size charge corrections, 10 runs: 2 s each on 4 vCPUs (AMD EPYC), summing to 20 s.", "Its runs, timed or not, include those on the perfect crystal, and any on an element, but not those behind its hull of competing phases."]}}